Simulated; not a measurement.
{"formula": "RbEuBeF6", "space_group": "P2_1/m", "property": "effective masses", "method": {"name": "r²SCAN without spin–orbit coupling or phonons, as the bare bands' conductivity masses, averaged over each edge's carriers at 300 K", "program": "The DFT code and BoltzTraP2 26.3.1"}, "notes": ["A carrier's mass is the harmonic mean over directions.", "The distance to the next band is the least at one k-point, among the states within 0.1 eV of the edge.", "Spin–orbit coupling on its heavy atoms can change the masses markedly.", "The moments are held in their order, which a real crystal may have lost at 300 K. Another order, even of nearly the same energy, can halve or double a heavy mass.", "Values are capped at 50 mₑ. A heavier mass is only rough, and the interpolation's noise can make it far too light.", "Coordinates of k are in the reciprocal axes of the conventional cell.", "The remaining notes are on the crystal's structure and ground state.", "r²SCAN puts Eu's filled 4f levels too high, which narrows the gap of a compound of divalent Eu or closes it, and its volume can be 5% too small. It also binds trivalent Eu too weakly, by about 0.6 eV for each Eu atom beyond its usual error, in our test against measurement.", "Beside the open 4f shell of trivalent Ce, Eu or Yb, the gap in r²SCAN usually opens at the 4f levels, and was 4 to 8 times too narrow in our tests on five oxides.", "r²SCAN can choose the wrong magnetic order, or give one to a crystal that really has none."], "caution": "Some of these results are doubtful; see the notes after them.", "structure": {"cell": {"a": 6.481, "b": 5.94, "c": 7.253, "beta": 113.29}, "sites": [["Rb", "2e", 0.0807, 0.25, 0.218], ["Eu", "2e", 0.3898, 0.25, 0.8191], ["Be", "2e", 0.7683, 0.25, 0.5349], ["F", "2e", 0.5644, 0.25, 0.5926], ["F", "2e", 0.9883, 0.25, 0.7286], ["F", "4f", 0.2351, 0.5395, 0.593], ["F", "4f", 0.3185, 0.5021, 0.0306]], "relaxed_in": "r²SCAN", "starting_structure": "a guess, made by putting other elements into another crystal's structure, and relaxing or resizing it with learned potentials"}, "values": {"electron_mass_mₑ": "over 50", "electron_masses_by_direction_mₑ": {"along b": "over 50", "at 2° from a": "over 50", "at 2° from the normal to the ab plane": "over 50"}, "electron_density_of_states_mass_mₑ": 36, "effective_density_of_conduction_states_at_300_K_per_cm3": 5.4e+21, "conduction_bottom_at": "zone-boundary point k = (0.5, 0.5, 0)", "distance_to_the_next_conduction_band_of_its_spin_eV": 3.73, "hole_mass_mₑ": "over 50", "hole_masses_by_direction_mₑ": {"along b": "over 50", "at 9° from the normal to the bc plane": "over 50", "at 9° from c": "over 50"}, "hole_density_of_states_mass_mₑ": "over 50", "valence_top_at": "zone-boundary point k = (0.5, 0.5, 0)", "distance_to_the_next_valence_band_of_its_spin_eV": 0.01}, "ground_state": {"method": "r²SCAN", "program": "dft", "energy_above_hull_meV_per_atom": 0, "magnetic_order": "antiferromagnetic", "kind_of_order_is_decided_in_this_method": false}, "notes_on_the_results": {"notes": ["Electrons, whose edge lies at the zone-boundary point k = (0.5, 0.5, 0): 210 mₑ along b, 2300 at 2° from a and 13000 at 2° from the normal to the ab plane, with a harmonic mean of 570. Their density-of-states mass, with all bands and valleys, is 35.9 mₑ. At the edge's own wavevector, the next band of its spin lies 3.74 eV higher. Among the states within 0.1 eV of the edge, that vertical distance falls to about 3.73 eV.", "Holes, whose edge lies at the zone-boundary point k = (0.5, 0.5, 0): 320 mₑ along b, 1300 at 9° from the normal to the bc plane and 3900 at 9° from c, with a harmonic mean of 720. Their density-of-states mass, with all bands and valleys, is 53 mₑ. At the edge's own wavevector, the next band of its spin lies 0.02 eV lower. Among the states within 0.1 eV of the edge, that vertical distance falls to about 0.01 eV.", "HSE06 puts the conduction bottom at zone-boundary point k = (0, 0.5, 0.5), so the electrons' masses may differ from these.", "HSE06 puts the valence top at zone-boundary point k = (0, 0.5, 0.5), so the holes' masses may differ from these.", "The gap of these bands, 1.02 eV, is well under HSE06's, 5.40, so their edges may be other states than the real ones, or have other shapes.", "The remaining notes are on the crystal's structure and ground state.", "Its Eu has a moment of about 6 μB, which marks it as trivalent, or nearly so. The real trivalent ion has no moment in its ground state, since its orbital moment, which is left out here, cancels its spin. r²SCAN also puts its one empty majority-spin 4f level at or just above the Fermi level, which closes any real gap or makes it far too narrow.", "The magnetic order is undecided, since the lowest states are too close to rank with confidence.", "The gap depends on the order: in r²SCAN and on the same k-points, another state, with a net moment of 6.0 μB per formula unit, has a gap that is 0.06 eV narrower."], "on_the_method": {"known_error": "We have no test on magnets or on bands as narrow as its electrons' and holes', whose masses depend strongly on the functional, and whose real carriers often hop as small polarons."}}, "run_times": {"this_property": ["r²SCAN single point with band energies, 4 runs (18 atoms, 150 k-points, spin-polarised): from 27 s (bands at 32 k-points) to 2.2 min (bands at 320 k-points) on 16 vCPUs (Intel Xeon), summing to 4.7 min.", "BoltzTraP2, band interpolation and Boltzmann transport (18 atoms, 8 bands, 70 irreducible k-points): 6 s on 4 vCPUs (AMD EPYC).", "Together these used 75 vCPU-minutes."]}}